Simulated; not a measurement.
{"formula": "AgInSnS4", "space_group": "Imma", "property": "relaxed structure and formation energy", "method": {"name": "r²SCAN", "program": "dft", "known_error": "On compounds other than oxides and halides in our tests, it missed measured formation enthalpies by 0.06 eV per atom and volumes by 1.6% on average. Its competing phases and elements may have used any of our builds. Put on one zero, their energies agreed within 0.13 meV per atom in nine of ten, but about one magnetic run in fifty ended in another state."}, "notes": ["A learned potential took the relaxation's first steps, and DFT finished it. No distortion of lower symmetry was looked for, except any that an order of spins or orbitals brings, so the crystal may be unstable against one.", "The values with spin–orbit coupling rest on a further run, with no atom moved. All the others leave it out.", "The hull is built from a list of measured and predicted phases of these elements, in the same method. Most of those were relaxed by a learned potential and then loosely by DFT, which in a few left the potential's cell as it was.", "In our tests the cohesive energies of 22 transition metals missed by 0.4 eV per atom on average, and a compound carries its elements' errors in proportion.", "A label such as S1 counts that element's sites, in the structure's order.", "Our list of phases has no other structure of this formula, so none was compared.", "The relaxed crystal is itself among the listed phases, one from the Materials Project.", "r²SCAN puts Cu's and Ag's filled d levels too high, so such a compound's gap is typically 0.6 to 1.1 eV too narrow, and can close."], "values": {"formation_energy_eV_per_atom": -0.561, "energy_above_hull_meV_per_atom": 0, "cohesive_energy_eV_per_atom": 3.47, "band_gap_eV": 0.92, "gap_is_direct": false, "least_direct_gap_eV": 1.01, "density_g_per_cm3": 4.92, "volume_Å3_per_atom": 22.65, "magnetic_order": "none", "formation_energy_with_spin_orbit_eV_per_atom": -0.558, "band_gap_with_spin_orbit_eV": 0.92, "least_direct_gap_with_spin_orbit_eV": 1.01, "dimensions_of_bonding": 3, "is_polar": false, "nearest_neighbours_Å": {"Ag–S": 2.49, "Sn–S": 2.56, "In–S": 2.62}, "neighbours": {"Ag": "4 S (2 at 2.49 and 2 at 2.53 Å) [AgS₄ tetrahedron]", "In": "6 S (4 at 2.62 and 2 at 2.66 Å) [InS₆ octahedron, angles 84 to 96°]", "Sn": "6 S (2 at 2.56 and 4 at 2.61 Å) [SnS₆ octahedron, angles 86 to 94°]", "S1": "1 Ag at 2.53 Å, 2 Sn at 2.61 Å and 1 In at 2.66 Å", "S2": "1 Ag at 2.49 Å, 1 Sn at 2.56 Å and 2 In at 2.62 Å"}, "shortest_distances_of_other_pairs_Å": {"Sn–Sn": 3.83, "In–Sn": 3.83, "In–In": 3.83}, "lowest_mixture_of_other_formulas": [{"formula": "AgInS2", "space_group": "I-42d", "share_of_atoms": 0.571, "formation_energy_eV_per_atom": -0.576, "structure_is_from": "the Materials Project"}, {"formula": "SnS2", "space_group": "P-3m1", "share_of_atoms": 0.429, "formation_energy_eV_per_atom": -0.492, "structure_is_from": "the Materials Project"}], "energy_above_that_mixture_meV_per_atom": -22}, "measured": ["Measured on AgInSnS4 (spinel, Fd-3m): density 4.923 g/cm³ (X-ray density).", "Measured on AgInSnS4 (cubic, Fd-3m): density 4.91 g/cm³."], "structure": {"cell": {"a": 7.65, "b": 7.657, "c": 10.825}, "sites": [["Ag", "4e", 0, 0.25, 0.6177], ["In", "4a", 0, 0, 0], ["Sn", "4c", 0.25, 0.25, 0.25], ["S", "8h", 0, 0.0186, 0.2457], ["S", "8i", 0.2324, 0.25, 0.014]], "relaxed_in": "r²SCAN", "before_relaxation": {"source": "a calculated one from the Materials Project", "space_group": "Imma", "cell": {"a": 7.718, "b": 7.758, "c": 10.931}, "sites": [["Ag", "4e", 0, 0.25, 0.6216], ["In", "4a", 0, 0, 0], ["Sn", "4c", 0.25, 0.25, 0.25], ["S", "8h", 0, 0.0195, 0.2452], ["S", "8i", 0.2328, 0.25, 0.0133]]}}, "notes_on_the_results": {"notes": ["Through its 4 S, Ag shares corners with 6 In and 6 Sn. Through its 6 S, In shares edges with 2 In and 4 Sn, and corners with 6 Ag. Through its 6 S, Sn shares edges with 4 In and 2 Sn, and corners with 6 Ag.", "The formation energy is relative to fcc Ag, tetragonal In, grey Sn and orthorhombic S₈.", "No moments survive from a start with parallel spins.", "The band gap is indirect, from a point near k = (0, 0.5, 0) to Γ. The least direct gap lies at Γ. Here k is in the reciprocal axes of the conventional cell."]}, "run_times": {"relaxation_and_ground_state": ["The learned potential PET-MAD, first guess at the structure, which DFT may not use (14 atoms): 15 s on 4 vCPUs (AMD EPYC).", "r²SCAN single point, 4 runs (14 atoms): from 11 s (48 k-points) to 21 s (128 k-points) on 4 vCPUs (AMD EPYC), summing to 58 s.", "r²SCAN relaxation (14 atoms, 4×4×4 k-mesh, 4 steps): 11 s on 16 vCPUs (AMD EPYC).", "r²SCAN single point with band energies (14 atoms, 4×4×4 k-mesh, bands at 93 k-points): 13 s on 16 vCPUs (AMD EPYC).", "r²SCAN single point with band energies, 2 runs (14 atoms, 4×4×4 k-mesh): 10 s (bands at 7 k-points) and 13 s (bands at 11 k-points) on 4 vCPUs (AMD EPYC).", "r²SCAN+SOC single point with band energies (14 atoms, 48 k-points, bands at 12 k-points): 13 s on 16 vCPUs (AMD EPYC).", "Together these used 16 vCPU-minutes."]}}